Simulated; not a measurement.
{"property": "formation energy and charge levels of a defect in a 2D semiconductor or insulator", "host": "monolayer MoSSe (Janus 2H)", "formula": "MoSSe", "defect": "an adatom of In on the S face", "symbol": "In_ad", "series": ["Adatoms on the S face, in monolayer MoSSe, with what is put in changing", "Monolayers with In as an adatom, with the host changing"], "method": "Plane-wave PAW DFT in our DFT code, on a free-standing monolayer that repeats only in its plane, with no symmetry and no vibrations. r²SCAN+rVV10 made 87 rough relaxations in a cell of 48 sites at one k-point, from different sites, remade bonds, random moves and net spins, and from the lowest neutral shapes among 120 relaxations in a learned potential. The search had no starts from the learned potential PET-MAD. In 3,051 other cases its starts gave a neutral form over 0.1 eV (4% of a typical gap) below the other first starts' in 1.0%, and such a form of another defect in 2.4%. That test covered only neutral states. r²SCAN+rVV10 relaxed the lowest few at each charge in the main cell of 108 sites at Γ, and HSE06, which has no dispersion here, relaxed the lowest few of those, and each charge's shape at the next. r²SCAN+rVV10 also tried HSE06's lowest. rev-vdW-DF2 relaxed only r²SCAN+rVV10's lowest, or failing that HSE06's. Each of these three functionals has its own lattice, which is held. Forces were brought under 0.025 eV/Å. The charges from −2 to +2 were tried. The screened hybrid is a single point on HSE06's structure. It is r²SCAN with a share of exact exchange that follows the sheet's calculated screening, from 6% at short range to 100% at long range. Spin–orbit coupling is only in the values that name it, which are single points with any moment along the normal. Each listed charge's lowest state in the main cell was tested by our DFT code's search for lower electronic states. A charged cell is corrected to a lone defect by our own form of the dielectric-slab correction (after Komsa and others, Phys. Rev. X 4, 031044), with r²SCAN+rVV10's static polarisabilities and the far atoms' potentials.", "lab_check_and_known_error": "This kind missed its lab check for levels, sites and ionisation energies, and passed it for the type of doping. The levels were measured by tunnelling in Mo and W dichalcogenides on substrates, while these sheets are free, and are themselves uncertain by 0.1 to 0.35 eV. With spin–orbit shifts added, HSE06's one-electron levels missed 21 measured depths by 0.30 eV on average (14% of the gap, against a mark of 10%), mostly by being shallower, and ordered 87% of clearly different pairs rightly. Its charge transition levels missed 12 by 0.29 eV (15%), the screened hybrid's by 0.27 (14%), and both ordered only 55% rightly. HSE06 had the measured type of doping in 24 of 26 cases, and the site, shape or spin in 10 of 14, some of them measured on thicker crystals, and two hosts' ionisation energies missed by 3% on average. Before doubtful measurements were set aside those were 25 of 29, 10 of 15 and, for three hosts, 6%. No formation energy was checked against a measurement. In r²SCAN+rVV10, and mostly in Mo and W dichalcogenides, a cell about twice as large moved formation energies and levels by 0.02 eV on average (under 1% of the mean energy or gap), though a shallow carrier's can move by 0.2. In that functional VASP repeated 49 formation energies to 0.02 eV on average (0.7% of their mean size), and 99 levels to under 0.01 eV (0.3% of the gap). In 59 cases from across this kind, a search with three times the starts found an HSE06 state that was over 0.1 eV lower (4% of a typical gap) at 10 of 195 charges, by up to 0.85 eV, though at none in a Mo or W dichalcogenide.", "definitions": "A defect counts as named while its guests stay near their sites and no other atom leaves its own by most of a bond. Other defects of the same atoms, such as swaps, weren't searched in full. Charge transition levels are thermodynamic, between the lowest shapes and spins found at each charge, and include the weakly screened energy of charging a sheet in vacuum. Of the band gaps, only the screened hybrid's and G₀W₀'s have that energy too, so a level just beyond another method's edge (a negative depth) can be inside a free sheet's gap. The screened hybrid's depths can be a few tenths of an eV too large, as its gap is mostly wider than G₀W₀'s and lacks spin–orbit coupling. A substrate or a dielectric would narrow the gap, and make donors and acceptors shallower. A carrier spreads over the cell if its mean weight on the outer half of the atoms is over 60% of that on all. A charge that is only such a carrier isn't counted, and a method that doesn't hold a charge has no value for its levels. A defect that is positive at mid-gap acts as a donor, and one that is negative as an acceptor, while a neutral one may still be a deep trap. There two charges are given where a level lies within 0.1 eV, and a neutral defect's spread carrier counts as given up. The screening length is 2π times the in-plane polarisability. One-electron levels are Kohn–Sham eigenvalues above that method's valence band, aligned by the far atoms with no charge correction. They're among the ten bands on either side of the last filled one, less those that spread over the cell. Without spin or spin–orbit coupling each holds two electrons. HSE06's solid reservoirs have r²SCAN+rVV10's cells, which are scaled to its own minimum unless they hold layers, chains or molecules. In a limit that is rich in one of the host's elements, the monolayer sets the other's, and no further compound is considered. A method in which the monolayer is unstable against its elements has no such limits. Heights count from the bent sheet, and nearest atoms are in Å from the defect's middle, with z along the normal. Moments are Hirshfeld's. A small v is a vacancy.", "notes": ["At the charge +2, r²SCAN+rVV10 didn't hold a further hole at the defect.", "At the charge -1, r²SCAN+rVV10 didn't hold a further electron at the defect.", "At the charge -2, r²SCAN+rVV10 didn't hold a further electron at the defect."], "host_values": {"vacuum": "Energies count from the mean of the two faces' vacuum levels. In HSE06 that of the S face, at positive z, lies 0.78 eV above the Se face's.", "lattice_constants_Å": {"HSE06": [3.215], "r²SCAN+rVV10": [3.237], "rev-vdW-DF2": [3.236]}, "bonds_in_HSE06_Å": {"Mo–S": [2.4], "Mo–Se": [2.5]}, "band_gap_eV": {"HSE06": 2.1, "screened hybrid": 2.59, "r²SCAN+rVV10": 1.67, "rev-vdW-DF2": 1.61, "r²SCAN+rVV10 with spin–orbit coupling": 1.6, "G₀W₀ from r²SCAN, on HSE06's structure": 2.33}, "valence_band_from_the_vacuum_eV": {"HSE06": -6.07, "screened hybrid": -6.33, "r²SCAN+rVV10": -5.88, "rev-vdW-DF2": -5.86, "r²SCAN+rVV10 with spin–orbit coupling": -5.82}, "static_screening_length_in_r²SCAN+rVV10_Å": 46.3, "formation_energy_eV_per_formula_unit": {"HSE06": -2.58, "r²SCAN+rVV10": -2.38, "rev-vdW-DF2": -2.23}}, "formation_energy_when_neutral_eV": {"caution": "Some of these results are doubtful; see the notes after them.", "from solid In (I4/mmm)": {"HSE06": 1.01, "r²SCAN+rVV10": 0.93, "rev-vdW-DF2": 0.84}, "notes_on_the_results": {"caution": ["The defect overlaps its images, so this value depends on the cell's size. In r²SCAN+rVV10 it moves by +0.16 eV from Γ to the zone's boundary. In r²SCAN+rVV10 and rev-vdW-DF2 a carrier spreads over the cell, unlike in HSE06."]}}, "energy_released_as_the_free_neutral_atom_joins_the_sheet_eV": {"HSE06": 1.31, "r²SCAN+rVV10": 1.71, "rev-vdW-DF2": 1.59}, "charge_with_the_Fermi_level_at_mid_gap": {"HSE06": "+1", "screened hybrid": "+1", "r²SCAN+rVV10": "+1", "rev-vdW-DF2": "+1"}, "charges_stable_within_the_gap": {"HSE06": [1, 0], "screened hybrid": [1, 0]}, "charge_transition_levels": [{"transition": "(+1/0)", "caution": "Some of these results are doubtful; see the notes after them.", "from_the_vacuum_eV": {"HSE06": -4.45, "screened hybrid": -4.48, "r²SCAN+rVV10": -4.61, "rev-vdW-DF2": -4.63, "r²SCAN+rVV10 with spin–orbit coupling": -4.61}, "above_the_valence_band_eV": {"HSE06": 1.61, "screened hybrid": 1.85, "r²SCAN+rVV10": 1.27, "rev-vdW-DF2": 1.24, "r²SCAN+rVV10 with spin–orbit coupling": 1.21}, "below_the_conduction_band_eV": {"HSE06": 0.49, "screened hybrid": 0.74, "r²SCAN+rVV10": 0.4, "rev-vdW-DF2": 0.38, "r²SCAN+rVV10 with spin–orbit coupling": 0.39}, "notes_on_the_results": {"caution": ["The defect overlaps its images, so this value depends on the cell's size. In r²SCAN+rVV10 it moves by +0.16 eV from Γ to the zone's boundary. In r²SCAN+rVV10, rev-vdW-DF2 and r²SCAN+rVV10 with spin–orbit coupling a carrier spreads over the cell, unlike in HSE06."]}}], "agreement_of_the_methods": "HSE06, r²SCAN+rVV10 and rev-vdW-DF2 agree on the sign of the formation energy from the elements, and span 0.17 eV, or 17% of the largest. HSE06, screened hybrid, r²SCAN+rVV10 and rev-vdW-DF2 agree on its charge at mid-gap. From the vacuum, the 4 functionals' (+1/0) levels span 0.18 eV, or 9% of HSE06's gap.", "states": [{"charge": 1, "method": "HSE06", "net_spin_μB": 0, "structure": "One In lies 2.35 Å beyond the sheet's outer plane of atoms, in line with a site of Mo along the normal, with 3 S at 3.00 Å and 1 Mo at 3.85 Å.", "Bader_charges_e": ["In +0.81"], "one_electron_levels_in_the_gap_eV": {"HSE06": [], "r²SCAN+rVV10 with spin–orbit coupling": []}, "charge_correction_eV": 0.95, "nearest_atoms": ["In 0.00 0.00 3.97", "S 0.00 1.88 1.62", "S 1.63 -0.94 1.62", "S -1.63 -0.94 1.62", "Mo 0.00 0.00 0.12"], "next_states_found": [{"higher_by_eV": {"HSE06": 0.1}, "net_spin_μB": 0, "structure": "One In lies 2.42 Å beyond the sheet's outer plane of atoms, in a hollow, with 3 S at 3.05 Å."}]}, {"charge": 0, "method": "HSE06", "net_spin_μB": 1, "structure": "One In lies 2.22 Å beyond the sheet's outer plane of atoms, in line with a site of Mo along the normal, with 3 S at 2.92 Å and 1 Mo at 3.71 Å.", "largest_moments_μB": ["Mo 0.43", "Mo 0.07", "Mo 0.07", "Mo 0.07", "Mo 0.05", "Mo 0.05", "Mo 0.05"], "Bader_charges_e": ["In +0.75"], "one_electron_levels_in_the_gap_eV": {"HSE06": ["1.77: up, filled, 78% on Mo, 11% on Se, 10% on S"], "r²SCAN+rVV10 with spin–orbit coupling": []}, "nearest_atoms": ["In 0.00 0.00 3.84", "S 1.64 -0.95 1.62", "S 0.00 1.89 1.62", "S -1.64 -0.95 1.62", "Mo 0.00 0.00 0.13"], "next_states_found": [{"higher_by_eV": {"HSE06": 0.13}, "net_spin_μB": 1, "structure": "One In lies 2.28 Å beyond the sheet's outer plane of atoms, in a hollow, with 3 S at 2.94 and 2.96 (×2) Å."}]}], "lowest_neutral_shapes_of_the_search": [{"method": "r²SCAN+rVV10, roughly, in the small cell", "above_the_lowest_eV": 0.0, "net_spin_μB": 1, "structure": "One In lies 2.13 Å beyond the sheet's outer plane of atoms, in line with a site of Mo along the normal, with 3 S at 2.86 Å and 1 Mo at 3.63 Å."}, {"method": "r²SCAN+rVV10, roughly, in the small cell", "above_the_lowest_eV": 0.13, "net_spin_μB": 1, "structure": "One In lies 2.23 Å beyond the sheet's outer plane of atoms, in a hollow, with 3 S at 2.83, 2.93 and 2.99 Å."}], "run_times": ["r²SCAN+rVV10 single point in our DFT code (48 atoms): 18 s on 4 vCPUs (AMD EPYC).", "r²SCAN+rVV10 rough relaxations of the search, up to eight in turn, in our DFT code, 18 runs (49 atoms): 60 to 10,073 s each on 4 vCPUs (AMD EPYC 9755).", "relaxations with a learned potential, and not DFT (49 atoms): 6 s on one shared H100.", "r²SCAN+rVV10 single point in our DFT code, 4 runs (108 to 109 atoms): 32 to 203 s each on 16 vCPUs (AMD EPYC, AMD EPYC 9755).", "r²SCAN+rVV10 relaxation in our DFT code, 16 runs (109 atoms): 84 to 2,742 s each on 16 vCPUs (AMD EPYC 9755, Intel Xeon 6975P-C, Intel Xeon Platinum 8259CL, Intel Xeon Platinum 8488C).", "HSE06 single point in our DFT code (108 atoms): 18 s on one H200.", "HSE06 relaxation in our DFT code, 4 runs (109 atoms): 12 to 27 s each on one H100.", "HSE06 search for a lower electronic state in our DFT code, 2 runs (109 atoms): 53 to 54 s each on one H100.", "r²SCAN+rVV10 search for a lower electronic state in our DFT code, 2 runs (109 atoms): 546 to 602 s each on 16 vCPUs (AMD EPYC 9755).", "screened hybrid single point in our DFT code (108 atoms): 24 s on one H200.", "screened hybrid single point with a search for a lower electronic state in our DFT code, 2 runs (109 atoms): 35 to 114 s each on one H100.", "rev-vdW-DF2 single point in our DFT code (108 atoms): 30 s on 16 vCPUs (AMD EPYC).", "rev-vdW-DF2 relaxation with a search for a lower electronic state in our DFT code, 2 runs (109 atoms): 126 to 356 s each on 16 vCPUs (AMD EPYC 9755).", "r²SCAN+rVV10 spin–orbit single point in our DFT code (108 atoms): 14 s on one H200.", "r²SCAN+rVV10 spin–orbit single point with a search for a lower electronic state in our DFT code, 2 runs (109 atoms): 18 to 52 s each on one H100."]}